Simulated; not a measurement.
{"formula": "Rb2MoI5Br", "space_group": "Fmm2", "property": "effective masses", "method": {"name": "r²SCAN+U+rVV10 without spin–orbit coupling or phonons, as the bare bands' conductivity masses, averaged over each edge's carriers at 300 K", "program": "The DFT code and BoltzTraP2 26.3.1", "known_error": "Our tests don't cover masses that fail their checks, or that are from a gap under 0.1 eV."}, "notes": ["Values are capped at 50 mₑ. A heavier mass is only rough, and the interpolation's noise can make it far too light.", "These masses can depend strongly on the U, and with the same U two codes differed by a quarter in one of our tests. Real carriers in such a crystal may hop as small polarons, which are left out.", "The remaining notes are on the crystal's structure and ground state.", "r²SCAN+U+rVV10 can choose the wrong magnetic order, or give one to a crystal that really has none."], "caution": "Some of these results are doubtful; see the notes after them.", "structure": {"cell": {"a": 10.854, "b": 12.203, "c": 10.506}, "sites": [["Rb", "8b", 0.25, 0.25, 0], ["Mo", "4a", 0, 0, 0.244], ["I", "4a", 0, 0, 0.5138], ["I", "8c", 0, 0.2321, 0.2485], ["I", "8d", 0.2429, 0, 0.7563], ["Br", "4a", 0, 0, 0.0011]], "relaxed_in": "r²SCAN+U+rVV10 (U = 2.7 eV on Mo)", "starting_structure": "a calculated one from the Alexandria database"}, "values": {"electron_mass_mₑ": null, "hole_mass_mₑ": null}, "ground_state": {"method": "r²SCAN+U+rVV10", "program": "dft", "energy_above_hull_meV_per_atom": 56, "magnetic_order": "antiferromagnetic", "kind_of_order_is_decided_in_this_method": false}, "notes_on_the_results": {"notes": ["Carrier masses, by BoltzTraP2 on the DFT code's bands in r²SCAN+U+rVV10 without spin–orbit coupling, whose gap is 0.09 eV. They are averaged over the carriers in all of a band edge's valleys at 300 K, with one relaxation time. The figures in these notes are only a guide, and aren't given as values.", "Electrons: 0.70 mₑ along a, 8.25 along c and 2600 along b, with a harmonic mean of 1.94. Their density-of-states mass, with all bands and valleys, is 6.97 mₑ. At the edge's own wavevector, the next band of its spin lies 2.74 eV higher. Among the states within 0.1 eV of the edge, that vertical distance falls to about 2.30 eV.", "Holes: 0.57 mₑ along a, 0.79 along c and 3.71 along b, with a harmonic mean of 0.91. Their density-of-states mass, with all bands and valleys, is 1.99 mₑ. At the edge's own wavevector, the next band of its spin lies 0.22 eV lower. Among the states within 0.1 eV of the edge, that vertical distance falls to zero.", "The magnetic cell is twice as large as the crystal's primitive cell. That folds the bands, so the next band can be the same one, brought from another wavevector.", "With a gap under 0.1 eV the masses are unsure, since a slight error in the levels could close it, or change a light mass greatly.", "The remaining notes are on the crystal's structure and ground state.", "The crystal's relaxation began in space group I4mm with 9 atoms in the primitive cell, and didn't keep that symmetry.", "The magnetic order is undecided, since the lowest states are too close to rank with confidence.", "Against the structure on which the magnetic orders were first compared, the lowest one's relaxation strains the crystal by up to 6.7% and shifts atoms by up to 0.18 Å.", "The gap in r²SCAN+U+rVV10 may be too narrow, but a U on Mo or W can also open a gap in a crystal that is really a metal."]}, "run_times": {"this_property": ["r²SCAN+U+rVV10 single point with band energies, 7 runs (18 atoms, 144 k-points, spin-polarised): from 52 s (bands at 1 k-point) to 8.2 min (bands at 262 k-points) on 16 vCPUs (Intel Xeon), summing to 29 min.", "BoltzTraP2, band interpolation and Boltzmann transport (18 atoms, 18 bands, 654 irreducible k-points): 25 s on 4 vCPUs (AMD EPYC).", "Together these used 7.6 vCPU-hours."]}}